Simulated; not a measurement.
{"formula": "TiTaRh2", "space_group": "P4/mmm", "property": "optical response and colour of a metal", "method": {"name": "r²SCAN", "program": "dft", "known_error": "In our tests on 21 metals, its reflectance near 633 nm missed the measured one by 4 percentage points in the median, but by 19 to 28 in copper, TiN and AuAl₂, and in an earlier test by 38 in VN."}, "notes": ["The spectrum is that of independent particles, without local fields or spin–orbit coupling. The free electrons' damping isn't calculated, but taken as 0.1 eV. The transitions between bands are smeared by 0.1 eV, and their lifetimes, which would smooth peaks and dips, are left out.", "A reflectance is a flat surface's at normal incidence, and the colour is that of its mirror reflection in daylight. They and ε are means over polarisations. The film is free-standing and has that mean ε, and the sunlight is AM1.5G. The sphere is far smaller than the wavelength, and a value for a range is a mean over photon energy. The dip is the lowest clear local minimum from 390 to 750 nm, and its place is only rough.", "The lowest plasmon is taken as the first energy at which ε₁ rises through zero with an ε₂ under 2, or under 5 if that zero is sharp. The strongest peak of energy loss can lie far higher. Over 8 eV ε₁ often grazes zero, so the plasmon can be many eV wide, and another zero could have counted. Its energy hasn't been tested against measurement."], "values": {"unscreened_plasma_energy_of_free_electrons_eV": 4.49, "least_unscreened_plasma_energy_over_polarisations_eV": 3.04, "polarisation_of_plasmon_and_onset": "across c", "lowest_plasmon_eV": 9.73, "interband_onset_eV": null, "reflectance_percent": {"450 nm": 51, "550 nm": 55, "633 nm": 56, "650 nm": 57}, "permittivity_at_633_nm": {"ε1": 1.6, "ε2": 26}, "dip_in_reflectance": {"wavelength_nm": 460, "reflectance_percent": 51}, "interband_ε2": {"0.5 eV": 35, "0.75 eV": 46, "1 eV": 54, "1.25 eV": 48, "1.5 eV": 31, "2 eV": 25, "3 eV": 21, "5 eV": 16}, "colour_CIELAB": {"L*": 79, "a*": 0, "b*": 3, "C*": 3}, "sunlight_absorbed_by_an_opaque_piece_percent": 40, "daylight_through_a_10_nm_film_percent": 18, "width_of_hyperbolic_range_eV": 0.0, "absorption_of_a_small_sphere_in_water_um2_per_um3": {"400 to 700 nm": 11, "700 to 1350 nm": 3.7}, "mean_interband_ε2_from_800_to_2500_nm": 44}, "structure": {"cell": {"a": 2.919, "c": 7.106}, "sites": [["Ti", "1a", 0, 0, 0], ["Ta", "1b", 0, 0, 0.5], ["Rh", "2h", 0.5, 0.5, 0.2236]], "relaxed_in": "r²SCAN", "starting_structure": "a calculated one from the Alexandria database"}, "ground_state": {"method": "r²SCAN", "program": "dft", "energy_above_hull_meV_per_atom": 13, "magnetic_order": "none"}, "notes_on_the_results": {"notes": ["The free electrons' plasma energy is 4.49 eV (5.1 across c and 3.0 along c). The plasmon is given for light polarised across c, where the crystal conducts best. That polarisation's ε₁ first rises through zero at 0.76 eV, but with an ε₂ of 39 that is too damped to count as a plasmon. The lowest zero that is sharp, or has little loss, is the plasmon at 9.73 eV.", "Up to 8 eV, the mean ε₂ of the transitions between bands has a local peak of 55 at 1.0 eV. For light polarised across c, the ε₂ of the transitions between bands is already over 1 at 0.3 eV, the lowest energy that is looked at, so no onset is given. A clear window, in which it stays under 1 just above the plasmon, is looked for only where the plasmon lies under 5 eV.", "At 633 nm, by axis, ε is 2.5 + 30i across c and −0.33 + 16i along c. Depending on the polarisation, it reflects 59% across c and 51% along c, a contrast of 8 points.", "The absorption of a small sphere of it in water has no strong, clear peak between 0.5 and 5 eV, but rises to 33 μm² per μm³ by 5 eV. The sphere's plasmon needs ε₁ near −3.5 and a small ε₂.", "From 2.32 eV to 4.17 eV, ε₁ is negative for one polarisation and positive for another, and that is the widest of several such stretches. But to count as hyperbolic it has to be larger in size than ε₂ in both, and no such range is 0.05 eV wide. Within that stretch it comes nearest at 3.40 eV, where ε is −4.0 + 18i across c and 9.7 + 19i along c."]}, "run_times": {"this_property": ["r²SCAN single point with independent-particle optics (4 atoms, 968 k-points, 484-point k-mesh for the optics, 71 bands, k·p interpolation between the k-points): 36 s on 4 vCPUs (AMD EPYC)."]}}